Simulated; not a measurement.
{"film": "amorphous InGaZnO₄", "defect": "an oxygen vacancy", "series": "Oxygen vacancies in amorphous InGaZnO₄, from site to site", "method": "Plane-wave PAW DFT in our DFT code, at the one k-point (¼, ¼, ¼) and at the film's own fixed lattice. r²SCAN found the structures, with the middle of a smooth cutoff at 330 eV in the searches and then at 540 eV. HSE06, DD-PBE0 and HISS are single points at those structures, at 510 eV. DD-PBE0 has 1/ε∞ = 0.276 of exact exchange, by the film's calculated ε∞, and HISS is a double range-separated hybrid. An even number of electrons was relaxed without spin, and then tested for a lower magnetic state in r²SCAN, but in the hybrids only at saddles with a narrow gap. \"HSE06, relaxed\" is no single point, but has each structure converged again in HSE06. At each charge DFT relaxed starting structures about the site, and for a full shell that stayed there a learned potential proposed more. The lowest form at the site was taken, which needn't be the lowest in the cell. Where hops were searched, it then settled, step by step, into any lower minimum that it reaches with its electrons kept, either over less than 0.2 eV or, if that minimum is no hop away, by a way no higher than its lowest hop. Values are for the settled form unless they say otherwise. A vacancy lies at that O site of the perfect film which is left over when all O are matched to those by the least movement, so it can move while trapped electrons stay on some of the same metals. An ionised one often settles at another site, and its main level then includes that move. Annealing, which wasn't done, would let an ionised one find lower sites and the glass close up further about it, and so raise its levels. A formation energy has the Fermi level at the conduction edge, counts O from ½O₂ and H from ½H₂ at rest, and has Kumagai and Oba's correction for a charge's images. A level (q/q′) is the Fermi level at which those charges tie. Levels are counted from the same method's conduction edge in the perfect cell, with its atoms at rest, so a negative one is in the gap and a positive one in the band. That edge is at Γ, from a 2×2×2 mesh. Electrons that spread over more than a quarter of the atoms are the band's, and give no value. Atoms' shares and charges, lengths and harmonic wavenumbers are r²SCAN's. A free energy adds the ideal gas and three modes for each atom that comes or goes, and no other change in the film's vibrations or edges. To see whether the glass itself had relaxed, each full shell's form was undone, with any missing O put back in the best of up to 25 holes. A form one hop away wasn't, and may include such a gain. It's the end of one of the lowest few hops, and others may end lower. In, Ga and Zn count as bonded to O within 2.65, 2.35 and 2.5 Å, and to H within 2.45, 2.2 and 2.25. A bond to O is broken or made if it passes that by 0.15 Å on both sides. Coordinates are in Å from the O, the vacant site, the H or the middle of two H.", "film's_making": "The film is modelled by 8 cubic, periodic and stoichiometric cells of 168 atoms, with no surface and no hydrogen of their own. A learned potential cooled each from a melt, at 10 K/ps from 1,900 to 700 K, at no pressure. r²SCAN relaxed the cells to zero pressure, though a cube keeps a shear stress of about 1 GPa, and aged them: it put a vacancy (neutral, and +2) or a proton at each O, or a hydride beside each metal atom, relaxed, undid that and relaxed again, and kept any form that was over 0.04 eV lower with no O–O or metal–metal bond. A wider search can still find lower ones. A sputtered or ALD film isn't made so, and its structure may differ.", "known_errors": "At 34 sites r²SCAN's search was repeated with twice the effort and another seed. Of their 60 forms, 49 kept their energy within 0.05 eV. Seven came out lower, by up to 0.4 eV (about 30% of r²SCAN's gap), and four higher, by up to 0.75. Forms in five compositions were relaxed again in cells eight times as large, in r²SCAN at the lower cutoff and with no new search. Some bare vacancies then gave their electrons to the band, and fell by 0.4 to 1.5 eV (30% of r²SCAN's gap or more), so the small cell can hold forms that a film wouldn't. They were all three neutral ones whose filled level lay within 0.3 eV of the conduction edge, three of 13 from there to 0.7, and seven of nine at +1 within 0.6, but none of 13 deeper forms. With electrons kept at the defect, 39 levels moved by 0.05 eV (root mean square; 4% of that gap), and 81 formation energies by 0.06, but 20 others, in which more than five atoms move over 0.5 Å, by 0.18 (15%). At the same structures, 16 r²SCAN levels differed in VASP by 0.04 eV, and 40 formation energies by 0.07 (root mean squares; 3 and 5% of the gap). From each method's conduction edge, 29 levels lay on average 0.57 eV higher in r²SCAN than in the RPA with G₀W₀'s edge, and 0.40 higher in HSE06 (19 and 14% of G₀W₀'s gap). DD-PBE0's and HISS's differed from the RPA's by 2 and 5% of it (root mean squares), though their gaps are 17% wider. Where the ionised vacancy barely stays at its site, how far it settles depends on the search. ", "lab_check": "We found no measured thermodynamic level or formation energy of this defect in an amorphous film, so those and their trends with composition are unchecked. In crystalline ZnO, each method makes the vacancy deep, with no stable +1 charge, as is observed. Its filled level's depth there was 32% (1.0 eV) less than its absorption peak's energy in HSE06, which misses our bar of 0.8 eV, and 9 to 11% less in DD-PBE0 and HISS. With no bar set, 53 neutral vacancies' filled levels in amorphous InGaZnO₄ were compared with the mean optical depths of states in two sorts of transistor, which were put down to vacancies only by comparison with DFT. On average HSE06's were 17 and 31% too shallow, DD-PBE0's 36 and 13% too deep, and HISS's within 15%. HSE06's gap of amorphous InGaZnO₄ is 21% under measured ones, and DD-PBE0's and HISS's are 8 to 9% over.", "cell": {"atoms": "In24 Ga24 Zn24 O96", "side_Å": 12.92, "film's_density_g/cm³": 5.84}, "site": "cell 8, site 126 (Ga2Zn), an O that was chosen at random, apart from its cell's others", "that_O_in_the_perfect_film": {"its_metals_(and_how_many_O_each_has)": "Ga at 1.84 Å (4 O), Ga at 1.88 Å (4 O), Zn at 2.03 Å (4 O)", "Bader_charge_e": -1.33, "electron's_potential_energy_over_the_mean_at_O_eV": -0.08, "atoms_within_3.5_Å_xyz": "O 0.00 0.00 0.00; Ga 0.17 -1.39 -1.19; Ga 1.04 1.57 -0.08; Zn -1.73 1.03 -0.28; O -0.59 2.59 -0.21; In 1.31 -0.96 2.15; O 1.79 -2.12 -0.67; O 2.20 1.21 -1.50; O -0.42 0.15 2.89; O -2.78 -0.07 1.09; O -1.22 -2.60 -0.96; O 0.32 -0.89 -2.89; O 2.81 0.10 1.17; O -0.08 -2.42 1.87; O 1.49 2.39 1.50; O -2.93 0.15 -1.60"}, "cell's_gap_eV": {"r²SCAN": 1.45, "HSE06": 2.57, "DD-PBE0": 3.51, "HISS": 3.45, "HSE06, relaxed": 2.63}, "calculated_static_permittivity_in_the_correction": 13.1, "charges": [{"charge": "+2", "starting_structures": "29, of which 4 went to another place or bonding", "has_settled_at_another_O_site": {"its_metals_(and_how_many_O_each_has)": "Ga at 1.79 Å (4 O), Zn at 1.93 Å (4 O), Zn at 1.94 Å (4 O)", "Bader_charge_e": -1.3, "electron's_potential_energy_over_the_mean_at_O_eV": 0.61}, "from_the_chosen_site_Å": 3.04, "film's_change": {"furthest_move": "O by 2.78 Å", "move_over_0.5_Å": "4 O and 2 Ga", "bonds_broken": "1 Ga–O and 3 Zn–O", "bonds_made": "1 In–O, 3 Ga–O and 3 Zn–O"}, "atoms_within_3.5_Å_xyz": "O 0.49 0.80 -1.67; Zn 0.39 -1.33 -1.43; Zn 1.60 1.24 -0.25; O 1.40 -1.17 1.77; Ga -0.25 -0.80 2.45; O -1.64 -1.56 1.55; O -0.44 0.97 2.57; Ga -1.26 0.86 -2.43; O -1.36 -1.00 -2.34; O 0.29 -2.95 -0.36; O 1.91 2.11 1.41; O 3.28 0.16 -0.14; O -2.17 2.18 -1.65", "formation_energy_eV": {"r²SCAN": 2.73, "HSE06": 2.93, "DD-PBE0": 3.78, "HISS": 3.99, "HSE06, relaxed": 2.97}, "of_which_the_images'_correction_in_r²SCAN_eV": 0.4, "a_lower_form_one_hop_away": {"hop": "the vacancy moves", "barrier_in_r²SCAN_eV": 0.97, "formation_energy_eV": {"r²SCAN": 2.64, "HSE06": 2.84, "DD-PBE0": 3.67, "HISS": 3.78, "HSE06, relaxed": 2.88}}, "formation_energy_at_the_chosen_site,_before_it_settles_eV": {"r²SCAN": 3.52, "HSE06": 3.74, "DD-PBE0": 4.62, "HISS": 4.96, "HSE06, relaxed": 3.77}}, {"charge": "+1", "starting_structures": "4, of which 2 gave electrons to the conduction band", "trapped_electrons": {"of_the_highest_filled_level": "Ga with 3 O has 26% (and gains 0.49 e), Zn with 3 O has 17% (and gains 0.18 e)", "closest_of_those_metals": "Ga–Zn at 2.76 Å, against 3.21 in the perfect film"}, "film's_change": {"furthest_move": "Ga by 1.01 Å", "move_over_0.5_Å": "1 Ga and 1 O", "bonds_made": "1 Ga–O"}, "trapped_electrons'_Kohn–Sham_level_eV": {"r²SCAN": -0.79, "HSE06": -1.43, "DD-PBE0": -2.31, "HISS": -2.08, "HSE06, relaxed": -1.42}, "formation_energy_eV": {"r²SCAN": 4.27, "HSE06": 4.38, "DD-PBE0": 4.84, "HISS": 5.12, "HSE06, relaxed": 4.4}, "of_which_the_images'_correction_in_r²SCAN_eV": 0.1}, {"charge": "0", "starting_structures": "34, of which 9 gave electrons to the conduction band", "trapped_electrons": {"of_the_highest_filled_level": "Ga with 3 O has 21% (and gains 0.69 e), Ga with 3 O has 16% (and gains 0.50 e)", "closest_of_those_metals": "Ga–Ga at 2.53 Å, against 3.28 in the perfect film"}, "film's_change": {"furthest_move": "Zn by 2.11 Å", "move_over_0.5_Å": "1 Zn, 1 O and 1 Ga", "bonds_broken": "1 Ga–O and 2 Zn–O", "bonds_made": "1 Ga–O and 2 Zn–O"}, "atoms_within_3.5_Å_xyz": "Ga 0.16 -1.10 -0.82; Ga 0.71 1.27 -0.12; O -0.75 2.14 -0.92; O 0.07 -0.61 -2.67; O 1.77 -2.03 -0.71; Zn -1.32 0.90 -2.36; O -1.15 -2.46 -0.88; O 2.18 1.15 -1.43; In 1.36 -1.05 2.38; O -0.41 0.11 2.93; O 1.26 2.33 1.32; O -0.07 -2.41 1.86; O 2.80 0.04 1.30; O -2.90 -0.28 1.19; In -3.02 -1.58 -0.49; In 3.34 -0.72 -0.67", "trapped_electrons'_Kohn–Sham_level_eV": {"r²SCAN": -0.86, "HSE06": -1.5, "DD-PBE0": -2.37, "HISS": -2.08, "HSE06, relaxed": -1.56}, "formation_energy_eV": {"r²SCAN": 3.77, "HSE06": 3.61, "DD-PBE0": 3.69, "HISS": 4.1, "HSE06, relaxed": 3.6}}], "level_(+2/0)_from_the_conduction_edge_eV": {"r²SCAN": 0.52, "HSE06": 0.34, "DD-PBE0": -0.04, "HISS": 0.05, "HSE06, relaxed": 0.31}, "that_level_with_the_lower_forms_one_hop_away_eV": {"r²SCAN": 0.56, "HSE06": 0.39, "DD-PBE0": 0.01, "HISS": 0.16, "HSE06, relaxed": 0.36}, "stable_charge_at_the_conduction_edge,_before_any_hop": {"r²SCAN": "+2", "HSE06": "+2", "DD-PBE0": "0", "HISS": "+2", "HSE06, relaxed": "+2"}, "those_methods_agree_on_it": false, "levels_with_every_charge_at_the_chosen_site_eV": {"(+2/0)": {"r²SCAN": 0.12, "HSE06": -0.07, "DD-PBE0": -0.46, "HISS": -0.43, "HSE06, relaxed": -0.09}, "(+2/+1)": {"r²SCAN": 0.74, "HSE06": 0.64, "DD-PBE0": 0.22, "HISS": 0.16, "HSE06, relaxed": 0.63}, "(+1/0)": {"r²SCAN": -0.5, "HSE06": -0.77, "DD-PBE0": -1.15, "HISS": -1.02, "HSE06, relaxed": -0.8}}, "correlation_energy_U_there,_the_second_electron's_level_less_the_first's_eV": {"r²SCAN": -1.24, "HSE06": -1.4, "DD-PBE0": -1.37, "HISS": -1.19, "HSE06, relaxed": -1.43}, "notes": ["At charge +2, the film doesn't go back once the defect is undone, but in r²SCAN stays 0.06 eV over where it began.", "At charge 0, the film doesn't go back once the defect is undone, but in r²SCAN stays 0.06 eV over where it began.", "In DD-PBE0, the other charge is the stable one after that hop."], "note_on_the_runs": "A run of rough relaxations has up to four, with the time of all and the steps of the longest.", "run_times": ["rough r²SCAN relaxations of a search, in our DFT code, 42 runs (167 to 168 atoms): 43 to 890 s each on 8 vCPUs (AMD EPYC, Intel Xeon).", "relaxations with a learned potential, and not DFT, 2 runs (167 atoms): 4 to 7 s each on one shared H100.", "r²SCAN relaxation and single point, in our DFT code, 6 runs (167 to 168 atoms): 187 to 1,106 s each on 8 vCPUs (AMD EPYC, Intel Xeon).", "single points in HSE06, DD-PBE0, HISS, with the search for lower states, in our DFT code, 4 runs (167 to 168 atoms): 37 to 57 s each on one H200.", "HSE06 relaxation and single point, in our DFT code, 4 runs (167 to 168 atoms): 23 to 36 s each on one H200.", "rough r²SCAN relaxations of a search, in our DFT code, 2 runs (167 atoms): 255 to 358 s each on 4 vCPUs (Intel Xeon).", "single points in HSE06, DD-PBE0, HISS, with the search for lower states, in our DFT code (167 atoms): 157 s on one H100.", "HSE06 relaxation and single point, in our DFT code (167 atoms): 62 s on one H100.", "the molecule O₂ in each method, in our DFT code (2 atoms): 231 s on 8 vCPUs (AMD EPYC).", "r²SCAN force constants by finite differences, in our DFT code (168 atoms): 217 s on 8 vCPUs (AMD EPYC).", "r²SCAN relaxation and single point, in our DFT code (168 atoms): 18 s on one H100.", "single points in r²SCAN, HSE06, DD-PBE0, HISS, with the search for lower states, in our DFT code (168 atoms): 133 s on one H100.", "single points in HSE06, with the search for lower states, in our DFT code (168 atoms): 36 s on one H200."]}